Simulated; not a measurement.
{"material": "amorphous Ge₂₀P₁₀Se₇₀", "nominal_atomic_percent": {"Ge": 20.0, "P": 10.0, "Se": 70.0}, "how_its_cells_were_made": "A learned potential (a NEP) cooled 6 melts of about 100 atoms (starting temperature 1200 K) at 0.7 K/ps, under 0.3 GPa, and another, PET-MAD, annealed them. VASP, in r²SCAN+rVV10 without spin, then relaxed each glass's atoms and volume at 0 K. The melts were cooled under a load, which was chosen to bring six trial glasses near their measured densities. So fast a quench leaves more disorder than a real glass has, and the composition may really crystallise or unmix.", "cell": "Number 2 of 6. One cell's values scatter about the glass's.", "atoms_in_the_cell": {"Ge": 20, "P": 10, "Se": 70}, "structure": {"method": "A learned potential's quench, last relaxed in r²SCAN+rVV10 by our DFT code.", "cubic_cell_side_angstrom": 14.499, "positions_angstrom": {"Ge": [[7.78, 3.51, 13.02], [1.42, 5.34, 10.54], [0.65, 10.14, 4.5], [11.62, 0.24, 3.12], [9.49, 3.42, 7.28], [13.26, 5.28, 1.51], [13.67, 13.11, 6.12], [6.7, 2.78, 5.3], [8.48, 13.13, 8.75], [13.28, 14.5, 14.16], [12.09, 12.74, 11.01], [6.51, 8.91, 5.55], [3.23, 7.73, 4.95], [0.36, 3.3, 13.47], [7.78, 9.55, 9.5], [4.99, 1.38, 2.39], [2.03, 11.08, 11.93], [3.26, 1.55, 5.76], [6.33, 0.29, 14.42], [11.71, 11.17, 3.92]], "P": [[1.53, 2.77, 8.52], [0.95, 8.79, 10.17], [4.85, 0.43, 8.56], [6.79, 9.34, 2.11], [10.22, 5.0, 0.11], [6.24, 13.98, 11.26], [2.37, 13.21, 0.09], [9.93, 8.71, 1.78], [14.44, 6.61, 4.29], [7.1, 0.49, 7.94]], "Se": [[13.78, 11.02, 2.79], [1.74, 11.04, 0.53], [9.71, 3.88, 11.64], [6.51, 7.72, 12.09], [5.42, 7.09, 4.38], [14.12, 8.32, 5.71], [13.62, 5.26, 9.99], [7.56, 0.54, 5.74], [4.92, 12.93, 9.69], [13.06, 5.03, 4.83], [14.07, 12.43, 9.64], [2.15, 3.57, 11.91], [13.38, 5.15, 13.63], [2.41, 4.87, 8.44], [11.12, 0.35, 10.45], [4.86, 9.93, 7.05], [1.12, 2.41, 6.27], [14.21, 7.39, 2.19], [13.64, 0.26, 4.38], [7.68, 7.41, 8.44], [2.92, 1.09, 3.47], [4.55, 1.86, 0.1], [10.45, 12.73, 2.67], [1.16, 11.81, 6.08], [11.77, 11.71, 6.23], [5.69, 12.88, 13.17], [8.69, 7.98, 6.41], [10.54, 7.06, 13.64], [10.2, 2.0, 3.95], [0.56, 14.07, 1.17], [11.22, 10.72, 10.02], [10.96, 5.44, 2.22], [3.27, 8.22, 7.27], [10.54, 5.07, 8.64], [8.51, 10.32, 0.91], [6.03, 5.76, 10.72], [9.8, 6.23, 11.48], [14.08, 14.29, 8.17], [14.41, 10.0, 11.84], [10.62, 14.08, 8.3], [1.55, 3.09, 0.94], [2.51, 10.43, 9.7], [11.24, 2.35, 6.04], [1.83, 13.4, 12.35], [5.56, 4.07, 12.24], [7.99, 2.26, 8.96], [13.78, 3.06, 9.15], [13.74, 1.45, 12.36], [5.7, 9.43, 10.74], [4.76, 3.19, 6.59], [12.31, 12.46, 13.36], [11.88, 1.34, 1.04], [6.38, 13.96, 2.14], [2.02, 5.75, 4.54], [3.35, 10.04, 13.62], [6.34, 3.19, 3.02], [8.3, 1.2, 13.48], [8.17, 7.48, 2.58], [11.11, 6.66, 7.09], [7.95, 5.0, 0.37], [2.7, 9.52, 3.5], [10.44, 9.2, 3.99], [2.18, 7.34, 11.49], [6.87, 10.68, 3.94], [9.53, 9.57, 11.19], [14.44, 3.65, 2.76], [8.17, 11.07, 7.63], [8.17, 12.82, 11.06], [8.09, 4.6, 5.78], [3.92, 13.97, 6.74]]}}, "density": {"method": "The volume that VASP's r²SCAN+rVV10 gave after the learned potential's quench.", "known_error": "It was about 4% under the measured density in 32 chalcogenide glasses and films.", "g_per_cm3": 3.97}, "thermal_conductivity": {"method": "Calculated by the harmonic theory of Allen and Feldman, in r²SCAN+rVV10 without spin, by our plane-wave PAW DFT code. That relaxed the cell's atoms again at its volume, to 0.003 eV/Å, and found its force constants by perturbation theory, at 300 eV and Γ. They were interpolated to 4×4×4 wavevectors, with the long-ranged forces of the Born charges. A mode's diffusivity sums its couplings to the others by the heat flux, and we gave that sum's delta function a Gaussian's standard deviation of 0.41 meV, which is four spacings of the lower half of the modes. The modes have Bose–Einstein statistics, and the structure is frozen at every temperature. Anharmonicity, the long free paths of sound waves, any electrons' heat and a film's interfaces are left out.", "known_error": "It usually reads low, and it failed its check on changes. For about 35 chalcogenide glasses and films at room temperature, it gave a median of about 0.75 of the measured value, and 0.6 to 1.15 for eight in ten. Most bulk selenides read about 0.7, as did Ge₂Sb₂Te₅, the best-measured film, while one laboratory's films and two Te-rich glasses mostly read high. It followed the changes among bulk Ge–Ga–Se glasses, but among like tellurides it did worse than assuming none. Other temperatures are unchecked, and many such glasses soften or crystallise below 600 K.", "at_300_k_w_per_m_k": 0.134, "along_x_y_and_z_at_300_k_w_per_m_k": [0.121, 0.13, 0.153], "by_temperature_w_per_m_k": {"100 K": 0.12, "150 K": 0.128, "200 K": 0.131, "250 K": 0.133, "300 K": 0.134, "400 K": 0.135, "500 K": 0.136, "600 K": 0.136}}, "dielectric_response": {"method": "Perturbation theory in r²SCAN+rVV10 by our DFT code, on one shifted k-point, with the ions' part from the harmonic modes at Γ. One soft mode can dominate that part in a cell.", "known_error": "These weren't checked against measurements, and defect levels in a quenched cell's gap can inflate them. In 99 chalcogenide cells the electronic constant was a median 6% above that of a method in VASP, and the static one 9%.", "electronic_dielectric_constant": 6.96, "static_dielectric_constant": 10.8, "mean_born_charges_e": {"Ge": 2.45, "P": 1.21, "Se": -0.87}}, "run_times": ["r²SCAN+rVV10 relaxation, perturbation theory with a field and Allen–Feldman sums in our DFT code (100 atoms): 1,011 s on 16 vCPUs (AMD EPYC)."]}